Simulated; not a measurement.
{"formula": "BaPdZnSn2", "space_group": "P4/nmm", "property": "Mössbauer parameters", "of": {"nucleus": "119Sn"}, "method": {"name": "r²SCAN", "program": "dft", "known_error": "In our tests its isomer shifts missed 27 measured ones by 0.12 mm/s on average, and its splittings were typically a quarter off, and too large for tin(II)."}, "notes": ["The parameters are for atoms at rest. Velocities are for the γ ray of 23.87 keV. The splitting has the sign of eQVzz, for the excited level's tabulated quadrupole moment Q of −132 mb (Stone, IAEA, INDC(NDS)-0833, 2021). A site's number counts its element's sites in the structure's order.", "The isomer shift is against CaSnO₃ or SnO₂, from the density at the nucleus by a straight line that is fitted to the measured shifts of 27 sites. How well it ranks similar crystals hasn't been tested.", "Spin–orbit coupling is left out, which can move the gradients at and beside Sn. In our tests it moved some heavy elements' by next to nothing, and Bi's in Bi₂Se₃ by over half."], "structure": {"origin_choice": 2, "cell": {"a": 4.718, "c": 11.216}, "sites": [["Ba", "2c", 0.25, 0.25, 0.2463], ["Pd", "2c", 0.25, 0.25, 0.6224], ["Zn", "2a", 0.75, 0.25, 0], ["Sn", "2b", 0.75, 0.25, 0.5], ["Sn", "2c", 0.25, 0.25, 0.8646]], "relaxed_in": "r²SCAN", "starting_structure": "a calculated one from the Open Quantum Materials Database"}, "values": {"sites": {"Sn1": {"isomer_shift_mm_per_s": 1.98, "quadrupole_splitting_mm_per_s": 1.02, "Vzz_1e21_V_per_m2": -12.4, "asymmetry": 0, "Vzz_axis": "along c"}, "Sn2": {"isomer_shift_mm_per_s": 1.98, "quadrupole_splitting_mm_per_s": -0.05}}, "mean_isomer_shift_mm_per_s": 1.98}, "ground_state": {"method": "r²SCAN", "program": "dft", "energy_above_hull_meV_per_atom": 31, "magnetic_order": "none"}, "notes_on_the_results": {"notes": ["At Sn2, a coarser mesh of k-points changes the quadrupole splitting by 0.02 mm/s.", "So its gradient, in 10²¹ V/m², isn't given as a value: Vzz = +0.58 along c (towards a neighbouring Pd) and η = 0.", "By Löwdin's projections, Sn1's valence shell holds 1.42 s and 2.64 p electrons, of which the p orbital along the axis of Vzz holds 1.00 electrons, and the two across it 0.82 each on average; Sn2's valence shell holds 1.51 s and 3.37 p electrons, of which the p orbital along the axis of Vzz holds 1.10 electrons, and the two across it 1.14 each on average. These counts move charge from anions to cations, so they compare only between sites with like neighbours, and to about 0.03 electron. In our tests an imbalance of under 0.2 electron followed the gradient poorly. In a few test crystals an s electron was worth about +3.6 mm/s of shift, and a p electron −0.4."]}, "run_times": {"this_property": ["r²SCAN single point with electric field gradients, 2 runs (10 atoms): 13 s (768 k-points) and 19 s (1,620 k-points) on 16 vCPUs (AMD EPYC).", "r²SCAN single point (10 atoms, 384 k-points): 34 s on 4 vCPUs (AMD EPYC).", "Together these used 11 vCPU-minutes."]}}